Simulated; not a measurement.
{"formula": "CoBiSb", "space_group": "Pmn2_1", "property": "Mössbauer parameters", "of": {"nucleus": "121Sb"}, "method": {"name": "r²SCAN", "program": "dft", "known_error": "In our tests its isomer shifts missed 16 measured ones by 0.5 mm/s on average, and its quadrupole couplings missed 83 measured ones of various elements, three of them Sb's, by 10% in the median."}, "notes": ["The parameters are for atoms at rest. Velocities are for the γ ray of 37.13 keV. The coupling is eQVzz, for the ground level's tabulated quadrupole moment Q of −543 mb (Stone, IAEA, INDC(NDS)-0833, 2021).", "The isomer shift is against InSb, from the density at the nucleus by a straight line that is fitted to the measured shifts of 16 sites. In our tests that line put InSb itself at +0.47 mm/s, and not at zero. How well it ranks similar crystals hasn't been tested.", "Spin–orbit coupling is left out, which can move the gradients at and beside Bi and Sb. In our tests it moved some heavy elements' by next to nothing, and Bi's in Bi₂Se₃ by over half.", "The remaining notes are on the crystal's structure and ground state.", "r²SCAN puts the magnetic metals Cr, Fe and Co too low in energy beside many of their compounds, so one that has been made can seem unstable, most of all where that element is among its competing phases."], "structure": {"cell": {"a": 3.489, "b": 5.664, "c": 6.52}, "sites": [["Co", "2a", 0, 0.2325, 0], ["Bi", "2a", 0, 0.4529, 0.358], ["Sb", "2a", 0, 0.0433, 0.6469]], "relaxed_in": "r²SCAN", "starting_structure": "a calculated one from the Alexandria database"}, "values": {"sites": {"Sb": {"isomer_shift_mm_per_s": -0.34, "quadrupole_coupling_mm_per_s": 8.57, "Vzz_1e21_V_per_m2": -19.5, "asymmetry": 0.09, "Vzz_axis": "towards a neighbouring Co"}}}, "ground_state": {"method": "r²SCAN", "program": "dft", "energy_above_hull_meV_per_atom": 136, "magnetic_order": "none"}, "notes_on_the_results": {"notes": ["By Löwdin's projections, Sb's valence shell holds 1.72 s and 3.35 p electrons, of which the p orbital along the axis of Vzz holds 1.23 electrons, and the two across it 1.06 each on average. These counts move charge from anions to cations, so they compare only between sites with like neighbours, and to about 0.03 electron. In our tests an imbalance of under 0.2 electron followed the gradient poorly. In a few test crystals an s electron was worth about −19 mm/s of shift, and a p electron +1."]}, "run_times": {"this_property": ["r²SCAN single point with electric field gradients (6 atoms, 3,060 k-points): 47 s on 16 vCPUs (Intel Xeon).", "r²SCAN single point with electric field gradients (6 atoms, 1,456 k-points): 2.2 min on 4 vCPUs (Intel Xeon).", "r²SCAN single point (6 atoms, 672 k-points): 69 s on 4 vCPUs (Intel Xeon).", "Together these used 26 vCPU-minutes."]}}